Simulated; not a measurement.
{"formula": "ErCuS2", "space_group": "Pnma", "property": "band gap under pressure", "method": {"name": "r²SCAN, from cells of slightly less and more volume with the shape and atoms relaxed, at 0 K", "program": "our DFT code", "known_error": "In our tests of r²SCAN on nine mostly stiff crystals without moments, the gap's dE/d ln V was on average 1.0 eV from the measured one and its dE/dP 7 meV per GPa, though a soft crystal's error per GPa can be many times that; none of those tests used our PAW files with 4f in the core."}, "notes": ["With 4f held in the core, the band edges are those of the other electrons, and the real crystal may have a 4f level between them.", "The remaining notes are on the crystal's structure and ground state.", "Er is calculated as trivalent, with its 4f electrons held in the core, so their moment and levels are left out. Its PAW file is pslibrary's, regenerated with an added f projector that was set by agreement with VASP.", "r²SCAN puts Cu's and Ag's filled d levels too high, so such a compound's gap is typically 0.6 to 1.1 eV too narrow, and can close."], "caution": "Some of these results are doubtful; see the notes after them.", "values": {"gap_slope_with_pressure_meV_per_GPa": -17.3, "gap_slope_with_log_volume_eV": 1.39, "least_direct_gap_slope_with_log_volume_eV": 0.58, "hydrostatic_bulk_modulus_GPa": 80.3}, "structure": {"cell": {"a": 13.279, "b": 3.911, "c": 6.214}, "sites": [["Er", "4c", 0.1341, 0.25, 0.0003], ["Cu", "4c", 0.4556, 0.25, 0.1216], ["S", "4c", 0.2956, 0.25, 0.2594], ["S", "4c", 0.4604, 0.25, 0.744]], "relaxed_in": "r²SCAN", "starting_structure": "a calculated one from the Materials Project"}, "ground_state": {"method": "r²SCAN", "program": "our DFT code", "energy_above_hull_meV_per_atom": 0, "band_gap_eV": 1.91, "magnetic_order_without_4f_moments": "none"}, "notes_on_the_results": {"notes": ["With 2% less and more volume (steps of 0.02 in ln V), and the shape and atoms relaxed, the pressure changes by +1.67 and −1.54 GPa, which is a bulk modulus of 80.3 GPa. Each 1% of volume changes a by 0.39%, b by 0.34% and c by 0.27%.", "The r²SCAN gap changes by −29 meV when squeezed and by +27 meV when stretched, so dE/d ln V is 1.39 eV and dE/dP is −17.3 meV per GPa.", "The least direct gap changes by −12 meV when squeezed and by +11 meV when stretched, so its dE/d ln V is 0.58 eV and its dE/dP is −7.3 meV per GPa.", "A slope of under 1 eV in the volume is within the method's error, so even its sign is unsure.", "The remaining notes are on the crystal's structure and ground state.", "The crystal's relaxation began in space group P2_12_12_1 with 16 atoms in the primitive cell, and ended within 0.03 Å of the higher symmetry of space group Pnma."]}, "run_times": {"this_property": ["Our DFT code, r²SCAN relaxation in a fixed cell, 6 runs (16 atoms, 112 k-points): from 10 s (1 step) to 52 s (4 steps) on 16 vCPUs, summing to 2.2 min.", "Our DFT code, r²SCAN single point with band energies, 3 runs (16 atoms, 30 k-points, bands at 23 k-points): 14 to 19 s each on 4 vCPUs (AMD EPYC), summing to 47 s.", "Together these used 39 vCPU-minutes."]}}